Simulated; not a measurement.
{"material": "amorphous Ta₅₁Nb₄₀Bi₉ oxide", "family": "optical oxide films and glasses", "design": {"base": "Ta", "second": "Nb", "second_percent": 40, "third": "Bi", "third_percent": 9, "fourth": null, "fourth_percent": 0}, "nominal_atomic_percent": {"Bi": 2.64, "Nb": 11.73, "O": 70.67, "Ta": 14.96}, "method": "One cell of this glass, which learned potentials quenched from the melt and DFT then relaxed. One cell's values scatter about the glass's. Springs kept the hot anions from pairing. So fast a quench leaves more disorder than a real glass has, and the composition may really crystallise or unmix. VASP then calculated the cells in r²SCAN+rVV10 at one k-point, without spin. A cell counts as relaxed if no force is over 0.15 eV/Å. A learned potential proposes how the ions follow a strain or a field, and directions in which it slides are pinned. That can leave one cell's modulus a fifth too high. The moduli are Voigt's averages, an upper bound. Neighbours are counted within 1.32 times the cation's usual distance to its three nearest anions, and their means are over the cations. The mean bond length averages each kind of bond's median. The formation energy is from the elements' crystals and molecules, whose runs had their own cutoff and k-meshes, with no correction. The electrons' responses are plain r²SCAN's. The spectrum is of independent electrons on a finer mesh, with the empty bands raised by HSE06's shift. Tauc's line is fitted where α is 30,000 to 200,000 per cm, and no gap is given where it ends well below the cells' lowest transitions. The index is at 633 nm, from ε∞ in a finite field, with that spectrum's dispersion.", "check_against_measurements": {"summary": "Against measurements on dense films and bulk glasses of oxides and oxynitrides, this method's mean error, and its root-mean-square error in a change, were: density 1% low and 5% (45 cases); Young's modulus 18% low and 21% (29 cases); index 1% high and 3% (34 cases); dielectric constant κ 3% low and 37% (76 cases); Tauc gap 13% low and 23% (31 cases, and 1 with no value). Over amorphous materials of all sorts, they were 1% high and 2% for 50 bond lengths, and 1% high and 13% for 53 coordination numbers. No formation energy or thermal conductivity was compared.", "properties": {"density": {"bar": "met", "least_change_taken_as_resolved": "12%"}, "Young's modulus": {"bar": "missed, with an error in a change of 21% (23% among films), against a bar of 11% and 64% for predicting no change", "least_change_taken_as_resolved": "26%"}, "refractive index": {"bar": "missed, with an error in a change of 4.1% among films, against a bar of 3.5% and 19% for predicting no change", "least_change_taken_as_resolved": "7%"}, "dielectric constant κ": {"bar": "missed, with an error in a change of 37% (45% among films), against a bar of 15% and 90% for predicting no change", "least_change_taken_as_resolved": "57%"}, "Tauc gap": {"bar": "missed, with an error in a change of 23%, against a bar of 9% and 39% for predicting no change", "least_change_taken_as_resolved": "26%"}, "mean bond length": {"bar": "missed, with an error in a change of 2.7% among films, against a bar of 2% and 22% for predicting no change", "least_change_taken_as_resolved": "4%"}, "mean coordination number": {"bar": "missed, with an error in a change of 13% (15% among films), against a bar of 10% and 69% for predicting no change", "least_change_taken_as_resolved": "17%"}}}, "atoms_in_the_cell": {"Bi": 3, "Nb": 12, "O": 72, "Ta": 15}, "density_g_per_cm3": 6.119, "youngs_modulus_gpa": 63.835, "mean_coordination": 5.467, "mean_bond_length_angstrom": 1.987, "formation_energy_ev_per_atom": -2.827, "static_dielectric_constant": 18.108, "refractive_index": 2.123, "tauc_gap_ev": 4.326, "bulk_modulus_gpa": 54.188, "shear_modulus_gpa": 24.483, "electronic_dielectric_constant": 4.295, "hse06_gap_between_levels_at_gamma_ev": 4.411, "failures": [], "structure_from_the_learned_potential": {"cubic_cell_side_angstrom": 11.592, "positions_angstrom": {"Bi": [[7.154, 7.821, 2.65], [9.94, 8.859, 8.848], [1.855, 9.558, 3.313]], "Nb": [[8.307, 3.904, 9.3], [1.913, 9.941, 9.444], [1.583, 3.881, 8.689], [8.127, 0.221, 2.87], [5.386, 10.409, 8.609], [6.574, 1.385, 5.986], [11.097, 2.403, 1.821], [3.853, 7.237, 7.996], [0.255, 11.223, 6.538], [4.267, 5.254, 2.852], [3.852, 4.128, 6.363], [4.96, 2.082, 8.785]], "O": [[2.28, 4.26, 10.498], [2.863, 5.275, 7.579], [0.437, 4.077, 6.981], [9.999, 5.578, 5.663], [1.017, 0.001, 10.26], [2.489, 3.156, 5.628], [3.831, 9.591, 4.288], [0.745, 7.674, 3.713], [8.71, 8.802, 10.793], [5.121, 5.983, 7.063], [1.252, 6.598, 0.792], [0.942, 11.227, 1.962], [0.606, 4.107, 1.665], [10.178, 3.208, 4.978], [5.646, 8.721, 1.48], [5.671, 8.121, 8.222], [6.321, 3.74, 1.199], [4.841, 2.794, 10.546], [9.471, 4.393, 7.843], [9.649, 1.103, 2.247], [0.124, 1.56, 0.277], [6.153, 10.813, 3.139], [7.689, 2.94, 6.143], [3.273, 2.88, 8.297], [10.119, 10.168, 6.47], [7.442, 1.417, 4.089], [8.166, 8.313, 7.115], [7.961, 6.353, 1.338], [10.803, 0.234, 8.284], [3.998, 3.43, 2.351], [4.985, 10.235, 6.833], [8.022, 4.377, 3.414], [11.584, 7.184, 6.511], [5.856, 10.492, 10.971], [2.328, 9.901, 11.302], [5.725, 6.363, 2.992], [3.092, 6.965, 9.809], [7.498, 5.779, 5.858], [10.539, 6.114, 3.003], [3.697, 9.352, 9.004], [8.297, 4.526, 11.032], [7.284, 10.338, 8.98], [7.669, 10.819, 1.143], [4.295, 0.345, 9.268], [9.671, 3.563, 1.448], [2.674, 6.114, 3.003], [4.448, 4.768, 4.726], [7.372, 5.704, 8.747], [2.913, 7.993, 6.789], [5.083, 0.689, 5.104], [0.514, 2.218, 3.418], [6.792, 2.943, 8.983], [0.566, 8.749, 9.308], [5.715, 1.04, 1.256], [0.886, 10.371, 5.004], [0.547, 5.48, 9.043], [6.149, 0.753, 7.808], [3.605, 10.868, 1.526], [0.571, 2.472, 9.214], [0.397, 1.371, 6.037], [1.648, 10.861, 7.709], [4.02, 5.621, 0.756], [9.415, 8.21, 4.617], [3.025, 1.613, 0.573], [9.891, 6.832, 8.709], [6.673, 8.9, 4.974], [5.216, 2.834, 6.809], [7.416, 11.187, 5.988], [0.8, 4.863, 4.306], [9.438, 11.525, 10.63], [9.542, 2.476, 9.772], [8.868, 10.523, 3.893]], "Ta": [[0.496, 3.157, 5.119], [8.001, 4.53, 1.378], [7.921, 10.432, 10.83], [6.892, 6.753, 7.371], [5.35, 10.317, 4.908], [2.599, 5.921, 11.252], [10.845, 7.071, 4.727], [4.734, 2.517, 0.836], [5.409, 10.566, 1.279], [10.865, 1.114, 9.879], [8.485, 9.601, 5.689], [8.577, 4.281, 5.165], [10.899, 5.697, 7.6], [1.937, 0.046, 0.505], [0.755, 5.735, 2.522]]}}, "structure_relaxed_by_dft": {"cubic_cell_side_angstrom": 11.503, "positions_angstrom": {"Bi": [[7.134, 7.899, 2.568], [9.875, 8.675, 8.743], [1.847, 9.469, 3.129]], "Nb": [[8.177, 3.877, 9.244], [1.833, 9.718, 9.436], [1.62, 3.92, 8.639], [7.985, 0.288, 2.772], [5.331, 10.326, 8.537], [6.458, 1.348, 5.911], [11.019, 2.449, 1.76], [3.764, 7.226, 7.924], [0.272, 11.076, 6.422], [4.432, 5.129, 2.771], [3.944, 4.154, 6.3], [4.915, 2.035, 8.787]], "O": [[2.257, 4.245, 10.47], [2.869, 5.286, 7.537], [0.434, 4.063, 6.951], [10.035, 5.525, 5.566], [0.909, 11.4, 10.139], [2.542, 3.198, 5.644], [3.718, 9.464, 4.227], [0.891, 7.57, 3.825], [8.743, 8.787, 10.677], [5.044, 6.044, 6.841], [1.333, 6.64, 0.888], [0.893, 11.22, 1.941], [0.665, 4.094, 1.633], [10.152, 3.078, 5.095], [5.529, 8.668, 1.368], [5.631, 8.06, 8.184], [6.079, 3.912, 1.553], [4.957, 2.842, 10.522], [9.262, 4.344, 7.612], [9.496, 1.208, 2.187], [0.154, 1.579, 0.215], [6.069, 10.676, 3.089], [7.635, 2.821, 6.136], [3.333, 2.951, 8.3], [10.03, 10.093, 6.349], [7.244, 1.42, 4.029], [8.119, 8.229, 7.034], [8.039, 6.333, 1.356], [10.686, 0.372, 8.07], [3.742, 3.354, 2.308], [4.905, 10.072, 6.756], [8.071, 4.278, 3.475], [11.318, 7.257, 6.606], [5.805, 10.516, 10.82], [2.271, 9.806, 11.282], [5.783, 6.384, 3.004], [3.025, 6.958, 9.745], [7.492, 5.722, 5.836], [10.558, 6.102, 3.01], [3.653, 9.266, 8.957], [7.897, 4.293, 11.035], [7.239, 10.197, 8.85], [7.596, 10.7, 1.097], [4.168, 0.352, 9.239], [9.624, 3.651, 1.38], [2.835, 5.984, 3.008], [4.647, 4.546, 4.628], [7.15, 5.566, 8.691], [2.778, 7.99, 6.76], [4.93, 0.637, 5.061], [0.463, 2.208, 3.374], [6.858, 2.711, 8.885], [0.513, 8.489, 9.402], [5.751, 1.088, 1.329], [0.869, 10.257, 4.861], [0.477, 5.429, 9.021], [6.004, 0.656, 7.746], [3.539, 10.85, 1.54], [0.726, 2.398, 9.095], [0.673, 1.308, 5.982], [1.514, 10.543, 7.668], [4.096, 5.598, 0.711], [9.315, 8.169, 4.462], [3.035, 1.594, 0.427], [9.655, 6.624, 8.757], [6.604, 8.785, 4.884], [5.213, 2.796, 6.797], [7.312, 11.09, 5.927], [0.893, 4.767, 4.297], [9.31, 0.072, 10.452], [9.623, 2.665, 9.682], [8.734, 10.533, 3.837]], "Ta": [[0.557, 3.069, 5.127], [7.912, 4.534, 1.474], [7.881, 10.397, 10.684], [6.817, 6.7, 7.306], [5.236, 10.206, 4.847], [2.61, 5.912, 11.213], [10.789, 7.09, 4.714], [4.678, 2.525, 0.883], [5.333, 10.519, 1.225], [10.811, 1.178, 9.699], [8.389, 9.526, 5.587], [8.581, 4.192, 5.254], [10.744, 5.623, 7.549], [1.852, 0.103, 0.446], [0.872, 5.686, 2.582]]}}, "run_times": ["melt and quench on the learned potential PET-MAD-S 1.6 (with VASP's single points, to correct its pressure), 6 runs (102 to 103 atoms): 4,488 to 7,543 s each on 4 vCPUs (AMD EPYC, Intel Xeon).", "r²SCAN+rVV10 relaxation in VASP, 6 runs (102 to 103 atoms): 496 to 1,400 s each on 16 vCPUs (AMD EPYC, Intel Xeon).", "r²SCAN response to a field in VASP, 4 runs (102 to 103 atoms): 3,096 to 4,299 s each on 16 vCPUs (AMD EPYC).", "r²SCAN response to a field in VASP (again, by damped steps, as the Born charges had missed their sum rule) (102 atoms): 2,459 s on 16 vCPUs (Intel Xeon).", "r²SCAN+rVV10 force constants in VASP, 4 runs (102 to 103 atoms): 548 to 1,345 s each on 16 vCPUs (AMD EPYC, Intel Xeon).", "r²SCAN+rVV10 elastic constants in VASP, 6 runs (102 to 103 atoms): 1,504 to 2,594 s each on 16 vCPUs (AMD EPYC, Intel Xeon).", "HSE06 levels in VASP, 4 runs (102 to 103 atoms): 269 to 387 s each on 16 vCPUs (AMD EPYC, Intel Xeon).", "r²SCAN optical spectrum in VASP, 4 runs (102 to 103 atoms): 735 to 1,758 s each on 16 vCPUs (AMD EPYC, Intel Xeon)."]}